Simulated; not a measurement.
{"formula": "Al4SbAs3", "space_group": "P-43m", "property": "core-level binding energy in X-ray photoemission", "of": {"line": "Al 2p3/2"}, "method": {"name": "HSE06 without the valence electrons' spin–orbit coupling, with a core electron taken out of one atom in a supercell of 32 atoms, and the valence electrons relaxed (ΔSCF)", "program": "dft", "known_error": "In our tests without moments, this calculation in HSE06 missed 25 measured lines of B to Ti by 0.45 eV on average, mostly on the low side."}, "notes": ["The hole leaves the supercell charged. The DFT code adds 0.26 eV for its periodic images, with the electrons' permittivity of 8.8 that it gives in r²SCAN.", "Counted from the valence band's top, an energy tells as much of that top as of the atom's charge, and a spectrum that is counted from the Fermi level would lie higher.", "If the valence band's top is mainly of the p states of Sb, spin–orbit coupling would raise it, and the energy with it, by tenths of an eV.", "The energies are the calculation's own, with no measured line to set their scale. In the supercell, the DFT code's search for a lower state of the electrons was off. Satellites, vibrations and surfaces are left out.", "The remaining notes are on the crystal's structure and ground state.", "Without spin–orbit coupling, a narrow gap in r²SCAN+rVV10 of a compound of Sb, Te, Hg or Tl can be too wide as well as too narrow.", "With spin–orbit coupling a gap in r²SCAN+rVV10 is usually too narrow, so it needn't be nearer the real one than the gap without."], "structure": {"cell": {"a": 5.79}, "sites": [["Al", "4e", 0.2591, 0.2591, 0.2591], ["Sb", "1a", 0, 0, 0], ["As", "3c", 0, 0.5, 0.5]], "relaxed_in": "r²SCAN+rVV10", "starting_structure": "an ordered model of a disordered alloy, made by putting other elements into a structure from the Materials Project or the Crystallography Open Database and relaxing it with the learned potential PET-OMat"}, "values": {"binding_energy_from_the_valence_band_top_eV": 72.79, "counted_from": "the valence band's top"}, "ground_state": {"method": "r²SCAN+rVV10", "program": "dft", "energy_above_hull_meV_per_atom": 30, "magnetic_order": "none"}, "notes_on_the_results": {"notes": ["The same calculation in plain r²SCAN gives 74.52 eV. Part of that difference is the core's own, and alike in all of the element's crystals."]}, "run_times": {"this_property": ["HSE06 single point (8 atoms, 32 k-points): 10 s on 16 vCPUs (AMD EPYC).", "r²SCAN DFPT permittivity and Born charges with their ground state (8 atoms, 256 k-points, 9×9×9 k-mesh for the density and further k-points of its own for the field's response): 50 s on 16 vCPUs (AMD EPYC).", "pydefect, image-charge correction: 2 s on 4 vCPUs (AMD EPYC).", "HSE06 ΔSCF core-level binding energy from a ground state and a spin-polarised core-hole run (32 atoms, 2×2×2 k-mesh): 6.0 min on 16 vCPUs (AMD EPYC).", "r²SCAN+rVV10 single point (8 atoms, 32 k-points): 5 s on 4 vCPUs (AMD EPYC).", "r²SCAN single point (8 atoms, 32 k-points): 5 s on 4 vCPUs (AMD EPYC).", "r²SCAN ΔSCF core-level binding energy from a ground state and a spin-polarised core-hole run (32 atoms, 2×2×2 k-mesh): 21 s on 16 vCPUs (AMD EPYC).", "Together these used 2.0 vCPU-hours."]}}